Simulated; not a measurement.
{"formula": "MnGa4", "space_group": "Im-3m", "property": "lattice thermal conductivity", "of": {"temperature_K": 600}, "method": {"name": "the phonons' Boltzmann equation with three-phonon, four-phonon and isotope scattering but none by electrons or spins, and wave-like tunnelling between branches, on forces from r²SCAN", "program": "The DFT code, phono3py 4.13 and FourPhonon 1.3, with our own scripts for the force constants", "known_error": "In our test on six metals, against the lattice's part in published calculations that have the electrons' scattering, three came within 15% and three were about 2 to 4 times too high, and four carbides and nitrides that we checked for their high values were 4 to 9 times too high."}, "notes": ["The conductivity is a mean over directions, for the perfect lattice as it is at 0 K, whether or not that survives to this temperature.", "The force constants were fitted to the forces in 46 randomly displaced supercells, without the long-range forces of Born charges, which need a gap.", "The forces are those of its antiferromagnetic order at 0 K. Heat that the spins carry is left out, and so is their scattering of phonons.", "In r²SCAN the crystal has no gap, or one of under 0.1 eV. Heat that electrons carry, which is most of a good metal's, is left out, and so is their scattering of phonons. In our test, InAs, InSb and black phosphorus, whose calculated gaps are under 0.1 eV, came within 13% of their measured conductivities. Cu, TiC and θ-TaN came within 15% of the lattice's part in published calculations that have that scattering, but W was 4 times as high. Al was about 2 to 3.5 times as high as published even without it.", "The strongest bonds set the cubic forces' share, which says little of a loosely held atom.", "The carriers' medians are weighted by the heat that each mode carries, and that of the free path needn't be the product of the other two. These medians follow whichever modes still carry the heat, so more scattering can raise them.", "Branches are counted from the lowest at each wavevector.", "The phonons' mesh has 2,197 wavevectors, and a listed mode's share of the heat is that of all its equivalent wavevectors together. The modes nearest Γ also stand for the longer waves that the mesh misses, so their shares, and those of the lowest frequencies, depend on the mesh. The four-phonon rates are sampled at random, so the lifetime and share of a mode that is scattered mostly that way can be far off.", "Tunnelling between branches is in the conductivity, and is left out of the shares of the heat and of the medians. Tunnelling isn't calculated again for any figure in grains, with one isotope or without four-phonon scattering.", "The grains' walls are taken to scatter every phonon.", "The heat capacity and the diffusivity too are the vibrations' alone.", "The supercells' electrons are smeared by 0.2 eV, which weakens any anomaly that comes from the Fermi surface.", "Wavevectors q are in the reciprocal axes of the conventional cell.", "The remaining notes are on the crystal's structure and ground state.", "r²SCAN can give a metal moments that are too large, or that the real one lacks, and can choose the wrong order."], "values": {"conductivity_W_per_m_K": 3.8, "isotopically_pure_conductivity_W_per_m_K": 3.8, "conductivity_in_100_nm_grains_W_per_m_K": 3.0, "lattice_thermal_diffusivity_mm2_per_s": 1.6, "isochoric_heat_capacity_MJ_per_m3_K": 2.36, "heat_carriers": {"median_free_path_nm": 10, "median_speed_km_per_s": 2.5, "median_lifetime_ps": 4.9, "percent_of_heat_capacity_that_carries_half_the_heat": 2.1}, "frequency_below_which_heat_is_carried_cm-1": {"50%": 72, "90%": 207}, "percent_of_heat_by_frequency_cm-1": {"0 to 50": 30, "50 to 100": 42, "100 to 150": 10, "150 to 200": 7, "200 to 250": 4, "250 to 300": 1, "300 to 350": 6}, "percent_of_heat_by_branch": {"1": 14, "2": 23, "3": 24, "4": 4, "5": 11, "6": 1, "7 to 15": 22}, "modes_that_carry_the_most_heat": [{"branch": 3, "at": "q = (1/13, 1/13, 0)", "equivalent_wavevectors": 12, "frequency_cm-1": 34, "speed_km_per_s": 5.1, "lifetime_ps": 26, "percent_of_heat": 9.0}, {"branch": 3, "at": "q = (2/13, 1/13, 1/13)", "equivalent_wavevectors": 24, "frequency_cm-1": 58, "speed_km_per_s": 4.6, "lifetime_ps": 10, "percent_of_heat": 4.2}, {"branch": 2, "at": "q = (1/13, 1/13, 0)", "equivalent_wavevectors": 12, "frequency_cm-1": 22, "speed_km_per_s": 3.2, "lifetime_ps": 28, "percent_of_heat": 3.8}, {"branch": 2, "at": "q = (2/13, 1/13, 1/13)", "equivalent_wavevectors": 24, "frequency_cm-1": 36, "speed_km_per_s": 3.0, "lifetime_ps": 14, "percent_of_heat": 2.6}, {"branch": 2, "at": "q = (3/13, 1/13, 0)", "equivalent_wavevectors": 24, "frequency_cm-1": 46, "speed_km_per_s": 2.7, "lifetime_ps": 20, "percent_of_heat": 2.5}, {"branch": 1, "at": "q = (1/13, 1/13, 0)", "equivalent_wavevectors": 12, "frequency_cm-1": 20, "speed_km_per_s": 3.0, "lifetime_ps": 21, "percent_of_heat": 2.5}, {"branch": 5, "at": "q = (3/13, 2/13, 1/13)", "equivalent_wavevectors": 48, "frequency_cm-1": 83, "speed_km_per_s": 3.7, "lifetime_ps": 5.0, "percent_of_heat": 2.3}, {"branch": 2, "at": "q = (3/13, 2/13, 1/13)", "equivalent_wavevectors": 48, "frequency_cm-1": 53, "speed_km_per_s": 2.5, "lifetime_ps": 9.9, "percent_of_heat": 2.1}], "heat_capacity_weighted_anharmonic_linewidth_percent_of_frequency": 2.8, "cubic_forces_at_classical_thermal_displacements_percent_of_harmonic": 21, "four_phonon_percent_of_heat_carrying_phonons_scattering": 20, "tunnelling_percent_of_conductivity": 5}, "structure": {"cell": {"a": 5.568}, "sites": [["Mn", "2a", 0, 0, 0], ["Ga", "8c", 0.25, 0.25, 0.25]], "relaxed_in": "r²SCAN", "starting_structure": "a calculated one from the Materials Project"}, "ground_state": {"method": "r²SCAN", "program": "dft", "energy_above_hull_meV_per_atom": 0, "magnetic_order": "antiferromagnetic"}, "notes_on_the_results": {"notes": ["The conductivity would be 26% higher without four-phonon scattering, and 1% lower in the relaxation-time approximation.", "Our own correction for the longest sound waves, which phono3py's mesh samples poorly, gives 9% of the conductivity.", "A separate calculation of its harmonic spectrum, by frozen waves, found no imaginary mode at its own wavevectors."]}, "run_times": {"this_property": ["Drawing of randomly displaced supercells: 1 s on 4 vCPUs (AMD EPYC).", "r²SCAN single point, 50 runs (spin-polarised): from 94 s (30 atoms, 48 k-points) to 19 min (50 atoms, 60 k-points) on 16 vCPUs, summing to 3.7 h.", "phono3py and FourPhonon, phonon Boltzmann transport with three-phonon scattering and randomly sampled four-phonon processes, after a fit of force constants to given forces (5 atoms, 2,197 three-phonon q-points): 78 s on 16 vCPUs (AMD EPYC).", "Together these used 60 vCPU-hours."]}}